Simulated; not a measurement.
{"formula": "Ta14AuS2", "space_group": "R-3", "property": "surface energy and work function", "of": {"face": "(0 1 -1 2)", "terminations": ["Ta, with Ta at 0.38 Å and S at 0.48 Å beneath it as cut", "Ta, with 2 Ta at 0.31 Å beneath it as cut"]}, "method": {"name": "r²SCAN on a slab", "program": "dft", "known_error": "In our r²SCAN tests, work functions were 0.2 eV too low on average and up to 0.7 (37 faces of 16 crystals), and five elements' mean surface energies within 21% of measurement; compounds' are untested."}, "notes": ["The surface stress is rough: in our test on one face of a metal, it went from 0.8 to 1.9 N/m with the mesh and the thickness.", "The slab's two sides differ, so its energy and stress are their means, and any pair of numbers is in the order of the terminations.", "The slab is bare and stoichiometric. A learned potential (PET-OMat) chose its cut and starting positions, from which r²SCAN relaxed it, with its middle held. A reconstruction may have been missed, and no other thickness was tried.", "The values leave out spin–orbit coupling."], "values": {"mean_surface_energy_J_per_m2": 2.56, "work_function_eV": [3.88, 3.76], "mean_tensile_surface_stress_averaged_over_directions_N_per_m": 2.6, "outer_atoms_move_out_from_slab_middle_A": [{"Ta": -0.25}, {"Ta": -0.26}]}, "structure": {"cell": {"a": 7.437, "c": 18.39}, "sites": [["Ta", "6c", 0, 0, 0.4198], ["Ta", "18f", 0.0057, 0.2598, 0.7046], ["Ta", "18f", 0.0337, 0.7639, 0.1249], ["Au", "3a", 0, 0, 0], ["S", "6c", 0, 0, 0.2111]], "relaxed_in": "r²SCAN", "starting_structure": "a calculated one from the Materials Cloud three-dimensional crystals database, as copied in the data set Massive Atomic Diversity", "slab": {"atoms": 34, "thickness_A": 10.6, "surface_cell": {"a": 7.44, "b": 7.48, "gamma": 90.0}}}, "ground_state": {"method": "r²SCAN", "program": "dft", "energy_above_hull_meV_per_atom": 3, "magnetic_order": "none"}, "notes_on_the_results": {"notes": ["The cut breaks 43.1 Ta–Ta (2.76 to 3.48 Å), 9.0 Ta–S (2.46 to 2.99 Å) and 5.4 Ta–Au (2.86 to 2.98 Å) bonds per nm², for the two new faces together.", "Another cut of this face gives 2.63 J/m², as the mean of its two sides."]}, "run_times": {"this_property": ["The learned potential PET-OMat, first guess at the structure, which DFT may not use (17 atoms): 12 s on 4 vCPUs (AMD EPYC).", "The learned potential PET-OMat, screening and relaxations of candidate slabs, 5 runs: from 58 s (at most 112 atoms, 1 face) to 4.5 min (at most 112 atoms, 15 faces) on 16 vCPUs (AMD EPYC), summing to 10 min.", "r²SCAN relaxation in a fixed cell, 6 runs (cell with vacuum): from 40 s (34 atoms, 25 k-points, 5 steps) to 5.2 min (68 atoms, 15 k-points, 8 steps) on 16 vCPUs (Intel Xeon), summing to 14 min.", "r²SCAN single point, 10 runs: from 32 s (34 atoms, 64 k-points, cell with vacuum) to 4.4 min (68 atoms, 40 k-points, cell with vacuum) on 16 vCPUs, summing to 21 min.", "Together these used 12 vCPU-hours.", "These runs were for 6 cuts of its faces together."]}}